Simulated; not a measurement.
{"formula": "Ge5Si11", "space_group": "Cm", "property": "band gap under pressure", "method": {"name": "r²SCAN, from cells of slightly less and more volume with the shape and atoms relaxed, at 0 K", "program": "dft", "known_error": "In our tests of r²SCAN on nine mostly stiff crystals without moments, the gap's dE/d ln V was on average 1.0 eV from the measured one and its dE/dP 7 meV per GPa, though a soft crystal's error per GPa can be many times that."}, "values": {"gap_slope_with_pressure_meV_per_GPa": -18.4, "gap_slope_with_log_volume_eV": 1.64, "least_direct_gap_slope_with_log_volume_eV": 1.51, "hydrostatic_bulk_modulus_GPa": 89.2}, "structure": {"cell": {"a": 27.809, "b": 3.895, "c": 13.492, "beta": 113.83}, "sites": [["Ge", "2a", 0, 0, 0], ["Ge", "2a", 0.028, 0, 0.3565], ["Ge", "2a", 0.1241, 0, 0.4375], ["Ge", "2a", 0.4036, 0, 0.1725], ["Ge", "2a", 0.528, 0, 0.6073], ["Ge", "2a", 0.6534, 0, 0.0443], ["Ge", "2a", 0.7478, 0, 0.6263], ["Ge", "2a", 0.7795, 0, 0.4808], ["Ge", "2a", 0.8702, 0, 0.0582], ["Ge", "2a", 0.9038, 0, 0.9169], ["Si", "2a", 0.0295, 0, 0.8557], ["Si", "2a", 0.1222, 0, 0.9321], ["Si", "2a", 0.1537, 0, 0.7935], ["Si", "2a", 0.1549, 0, 0.2944], ["Si", "2a", 0.2475, 0, 0.3697], ["Si", "2a", 0.2467, 0, 0.8731], ["Si", "2a", 0.279, 0, 0.2312], ["Si", "2a", 0.2797, 0, 0.7366], ["Si", "2a", 0.372, 0, 0.3137], ["Si", "2a", 0.3721, 0, 0.8071], ["Si", "2a", 0.4039, 0, 0.6694], ["Si", "2a", 0.497, 0, 0.7498], ["Si", "2a", 0.4976, 0, 0.2463], ["Si", "2a", 0.5304, 0, 0.1109], ["Si", "2a", 0.623, 0, 0.1881], ["Si", "2a", 0.6228, 0, 0.6863], ["Si", "2a", 0.6539, 0, 0.5482], ["Si", "2a", 0.7482, 0, 0.1236], ["Si", "2a", 0.7762, 0, 0.9805], ["Si", "2a", 0.8741, 0, 0.5619], ["Si", "2a", 0.9033, 0, 0.4206], ["Si", "2a", 0.9959, 0, 0.4966]], "relaxed_in": "r²SCAN", "starting_structure": "a calculated one from the Open Quantum Materials Database"}, "ground_state": {"method": "r²SCAN", "program": "dft", "energy_above_hull_meV_per_atom": 7, "band_gap_eV": 0.71, "magnetic_order": "none"}, "notes_on_the_results": {"notes": ["With 2% less and more volume (steps of 0.02 in ln V), and the shape and atoms relaxed, the pressure changes by +1.86 and −1.71 GPa, which is a bulk modulus of 89.2 GPa. Each 1% of volume changes a by 0.34%, b by 0.34% and c by 0.33%, and the angles too.", "The r²SCAN gap changes by −33 meV when squeezed and by +32 meV when stretched, so dE/d ln V is 1.64 eV and dE/dP is −18.4 meV per GPa.", "The least direct gap changes by −31 meV when squeezed and by +30 meV when stretched, so its dE/d ln V is 1.51 eV and its dE/dP is −17.0 meV per GPa.", "The remaining notes are on the crystal's structure and ground state.", "At its size, the gap in r²SCAN is typically 20 to 40% too narrow, by our tests, and can be under half the real one."]}, "run_times": {"this_property": ["r²SCAN relaxation in a fixed cell, 7 runs (32 atoms, 80 k-points): from 39 s (1 step) to 2.0 min (4 steps) on 16 vCPUs (AMD EPYC), summing to 9.0 min.", "r²SCAN single point with band energies, 3 runs (32 atoms, 40 k-points, bands at 33 k-points): 33 to 39 s each on 16 vCPUs (AMD EPYC), summing to 1.8 min.", "Together these used 2.9 vCPU-hours."]}}